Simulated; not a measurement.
{"formula": "Ho4GaSbS9", "space_group": "Aea2", "property": "Mössbauer parameters", "of": {"nucleus": "121Sb"}, "method": {"name": "r²SCAN", "program": "our DFT code", "known_error": "In our tests its isomer shifts missed 16 measured ones by 0.5 mm/s on average, and its quadrupole couplings missed 83 measured ones of various elements, three of them Sb's, by 10% in the median."}, "notes": ["The parameters are for atoms at rest. Velocities are for the γ ray of 37.13 keV. The coupling is eQVzz, for the ground level's tabulated quadrupole moment Q of −543 mb (Stone, IAEA, INDC(NDS)-0833, 2021).", "The isomer shift is against InSb, from the density at the nucleus by a straight line that is fitted to the measured shifts of 16 sites. In our tests that line put InSb itself at +0.47 mm/s, and not at zero. How well it ranks similar crystals hasn't been tested. Any hyperfine field from the 4f moments of Ho is left out.", "Spin–orbit coupling is left out, which can move the gradients at and beside Sb. In our tests it moved some heavy elements' by next to nothing, and Bi's in Bi₂Se₃ by over half.", "The remaining notes are on the crystal's structure and ground state.", "Ho is calculated as trivalent, with its 4f electrons held in the core, so their moment and levels are left out. Its PAW file is pslibrary's, regenerated with an added f projector that was set by agreement with VASP.", "The gap in r²SCAN is usually too narrow, but the 4f levels that are left out, above all Pr's and Tb's, can really lie inside a wide gap, and make the real one narrower still.", "The ground state's values with spin–orbit coupling are our DFT code's without it, plus the changes that VASP finds in r²SCAN, since our DFT code can't add it with our PAW files that hold 4f electrons in the core."], "values": {"sites": {"Sb": {"isomer_shift_mm_per_s": -4.59, "quadrupole_coupling_mm_per_s": 11.16, "Vzz_1e21_V_per_m2": -25.4, "asymmetry": 0.65, "Vzz_axis": "at 41° to its shortest bond (to S)"}}}, "structure": {"cell": {"a": 13.445, "b": 13.798, "c": 14.046}, "sites": [["Ho", "8b", 0.0994, 0.1713, 0], ["Ho", "8b", 0.1039, 0.109, 0.4541], ["Ho", "8b", 0.1873, 0.1656, 0.7192], ["Ho", "8b", 0.189, 0.3899, 0.4923], ["Ga", "8b", 0.0899, 0.3944, 0.2271], ["Sb", "8b", 0.1144, 0.4203, 0.7632], ["S", "4a", 0, 0, 0.0086], ["S", "4a", 0, 0, 0.6333], ["S", "8b", 0.0153, 0.1926, 0.8196], ["S", "8b", 0.0696, 0.2541, 0.5748], ["S", "8b", 0.0822, 0.095, 0.2577], ["S", "8b", 0.0994, 0.4093, 0.9369], ["S", "8b", 0.1887, 0.2998, 0.1321], ["S", "8b", 0.1964, 0.4866, 0.3165], ["S", "8b", 0.244, 0.2318, 0.3877], ["S", "8b", 0.2461, 0.0577, 0.0715]], "relaxed_in": "r²SCAN", "starting_structure": "a measured one from the Crystallography Open Database"}, "ground_state": {"method": "r²SCAN", "program": "our DFT code", "energy_above_hull_meV_per_atom": 0, "magnetic_order_without_4f_moments": "none"}, "notes_on_the_results": {"notes": ["By Löwdin's projections, Sb's valence shell holds 1.79 s and 2.42 p electrons, of which the p orbital along the axis of Vzz holds 0.96 electrons, and the two across it 0.73 each on average. These counts move charge from anions to cations, so they compare only between sites with like neighbours, and to about 0.03 electron. In our tests such counts followed large changes of a gradient, but not always those of about 10%. In a few test crystals an s electron was worth about −19 mm/s of shift, and a p electron +1."]}, "run_times": {"this_property": ["Our DFT code, r²SCAN single point with electric field gradients (60 atoms, 32 k-points): 64 s on 16 vCPUs (AMD EPYC).", "Our DFT code, r²SCAN single point (60 atoms, 32 k-points): 90 s on 16 vCPUs (AMD EPYC).", "Together these used 41 vCPU-minutes."]}}